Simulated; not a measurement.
{"formula": "CdBeTe2", "space_group": "I-42d", "property": "point defect", "of": {"defect": "interstitial Be"}, "method": {"name": "r²SCAN+rVV10 supercell at one k-point, searched from several starting structures in PBEsol, corrected for its size, and set against HSE06's band edges", "program": "VASP 6.6.1, with our DFT code for the band edges and the permittivity, and pydefect 0.10.1 for the correction"}, "notes": ["Charges from +2 to −4 were calculated, in a supercell of 48 atoms whose images lie 11.4 Å apart. There, at one mean-value k-point, away from Γ, VASP relaxed 15 defect structures with PBEsol, and then, with r²SCAN+rVV10, the best at each charge that the defect held. A relaxation stops, often at its first step in the second functional, once it is predicted to gain under 4 meV more in the first or 8 meV in the second, and that gain is counted. One that runs out of steps may have up to 50 meV left. The size correction (after Kumagai and Oba) uses a static permittivity of 9.6 to 10.0 by axis.", "The remaining notes are on the crystal's structure and ground state.", "The gap in r²SCAN+rVV10 is typically 20 to 30% too narrow, by our tests.", "With spin–orbit coupling a gap in r²SCAN+rVV10 is usually too narrow, so it needn't be nearer the real one than the gap without."], "caution": "Some of these results are doubtful; see the notes after them.", "structure": {"cell": {"a": 6.141, "c": 11.774}, "sites": [["Cd", "4a", 0, 0, 0], ["Be", "4b", 0, 0, 0.5], ["Te", "8d", 0.3002, 0.25, 0.125]], "relaxed_in": "r²SCAN+rVV10", "starting_structure": "a calculated one from the Alexandria database"}, "values": {"host_band_gap_eV": 2.73, "stable_charges": [2, 0, -1, -2], "further_charges_may_be_stable": true, "transition_levels": [{"charges": "+2/0", "above_valence_band_eV": 1.45, "below_conduction_band_eV": 1.28}, {"charges": "0/-1", "above_valence_band_eV": 2.17, "below_conduction_band_eV": 0.56}, {"charges": "-1/-2", "above_valence_band_eV": 2.47, "below_conduction_band_eV": 0.26}], "formation_energy_with_fermi_level_at_valence_band_top_eV": {"+2": 0.45, "+1": 1.91, "0": 3.36, "-1": 5.53, "-2": 8.0, "-3": 10.73, "-4": 13.79}, "formation_energy_with_fermi_level_in_mid_gap_eV": 3.18, "growth_for_these_energies": {"favours_the_defect": "most", "chemical_potentials_from_elements_at_0_K_eV": {"Be": 0.0}, "in_equilibrium_with": ["the phases into which the crystal would decompose, in its place", "elemental Be"]}, "opposite_growth": {"chemical_potentials_from_elements_at_0_K_eV": {"Be": -0.92}, "in_equilibrium_with": ["the phases into which the crystal would decompose, in its place", "elemental Te", "solid BeTe from the Materials Project"], "adds_to_formation_energy_eV": 0.92}, "unpaired_electrons": {"+2": 0, "0": 0, "-1": 1, "-2": 0}, "capture_of_a_carrier": {"charge_before": 0, "captures": "hole", "zero_phonon_line_eV": 1.45, "relaxation_energy_eV": 0.59, "mean_phonon_energy_meV": null, "huang_rhys_factor": null, "classical_barrier_to_nonradiative_capture_eV": null, "emission_peak_if_radiative_eV": 0.87, "emission_width_at_300_K_eV": 0.43}}, "ground_state": {"method": "r²SCAN+rVV10", "program": "our DFT code", "energy_above_hull_meV_per_atom": 18, "magnetic_order": "none"}, "notes_on_the_results": {"notes": ["Aligned by the mean electrostatic potential, HSE06's valence-band top lies 0.25 eV below r²SCAN+rVV10's, and its conduction-band bottom 0.19 eV above r²SCAN+rVV10's, whose gap is 2.29 eV with the supercell's settings. These values leave out spin–orbit coupling, which narrows the ground state's gap by 0.26 eV. Unless it is said below, a deep level stays put while those edges move, so its depth changes by that edge's shift.", "The level (+2/0) takes more than one electron at once, but there the charge +1 lies 0.00 eV higher, so near that a negative U isn't shown.", "At a charge of +2, it has 4 Te at 2.52 to 2.60 Å and 1 Cd at 2.99 Å. At a charge of 0, it has 2 Cd at 2.39 to 2.55 Å, 3 Te at 2.49 to 2.55 Å and 2 Be at 2.59 to 2.68 Å, and one Cd atom has moved 1.3 Å towards it. At a charge of −1, with one unpaired electron and 50% of the atoms' spin on one Be and one Cd, it has 2 Cd at 2.39 Å, 2 Te at 2.43 Å and 1 Be at 2.77 Å, and one Cd atom has moved 1.3 Å towards it. At a charge of −2, it has 2 Cd at 2.38 to 2.45 Å and 3 Te at 2.46 to 2.50 Å, and 2 Cd atoms have moved 1.2 to 1.3 Å off their sites.", "At a charge of −4 it or the atoms near it can rearrange, but the best such structure that was found misses being stable by 0.33 eV where it comes nearest: it has 2 Be at 2.08 to 2.32 Å, 2 Te at 2.34 to 2.47 Å and 2 Cd at 2.40 Å, and one Be atom has moved 1.7 Å towards it.", "These energies put the crystal 18 meV per atom above its competing phases of other formulas, which is within the functional's error, so it is taken as level with them, which narrows the chemical potentials' range or fixes them.", "At a charge of 0 the defect can capture a hole from the valence-band top, which frees 1.45 eV. The atoms then rearrange, by 21.8 amu^½ Å in mass-weighted distance, and give 0.59 eV to phonons, so the emission peaks at 0.87 eV. Of that relaxation, 0.11 eV is the correction for the cell's size, mostly for the ions' polarisation beyond it. The motion and its forces are only those within the cell. An atom moves by 1.5 Å or more, so that distance is too long if a like site lies nearer. By the forces that set off that motion, the phonons' mean energy is 28 meV, and so the Huang–Rhys factor is 21. That makes the band 0.30 eV wide at half its height in the cold, and 0.43 eV at 300 K. The two states' parabolas cross 0.32 eV up, which is the classical barrier to capture without light. Any error in HSE06's gap passes into these energies. This capture is at the level (+1/0), 1.45 eV above the valence-band top and 1.28 eV below the conduction-band bottom. That isn't among the levels above, since the state at a charge of +1 misses being stable by 0.00 eV where it comes nearest. In that state, with one unpaired electron and 38% of the atoms' spin on one Be, it has 4 Te at 2.52 to 2.83 Å and 1 Cd at 2.64 Å. One pair of parabolas doesn't describe so long a move, so the phonons' energy, the Huang–Rhys factor and the barrier can't be trusted. In our tests in GaN, this method's emission peaks were 0.15 to 0.9 eV too low.", "At a charge of −2 and −4 at least one starting structure didn't settle, or rearranged the whole cell, and is left out. That near the conduction-band bottom, and at so high a charge, (−1/−2) may not lie in the gap at all, given the error of the correction for the cell's size. At a charge of −1 or −2 the defect has more electrons than its kind usually holds. The extra electrons may be trapped on the host's atoms beside it, and no run shows whether they would be lower if trapped far away.", "The size correction reaches 2.1 eV, so the energy at a charge of −4 is less sure. Each charge's spin was chosen at a k-point that splits degenerate levels, and in PBEsol unless another came close there, so a higher one may be the true one. Only its likeliest places were calculated, so a lower one may have been missed. Only the nearest neighbours are listed, so longer bonds may be left out. HSE06 often makes so wide a gap too narrow, by a few tenths of an eV or, in the widest, by over 2 eV, so levels may lie further from one edge or both than is given, and one just inside the true gap may be missed. The edges' error also passes into the formation energies of charged states, and of those with a shallow or localised carrier."], "on_the_method": {"known_error": "This sort of defect wasn't checked systematically, but donors' levels deeper than 0.1 eV were 0.4 eV from measured ones on average, and anion vacancies' 0.6 eV; formation energies were 0.5 eV off for Schottky and Frenkel pairs, nearly all in halides, and a like calculation of neutral oxygen vacancies was 0.8 eV off."}}, "run_times": {"this_property": ["Our DFT code, r²SCAN single point, 2 runs (8 atoms): 7 s (75 k-points) and 13 s (200 k-points) on 4 vCPUs (AMD EPYC).", "Our DFT code, r²SCAN single point with band energies, 3 runs (8 atoms, 75 k-points): from 10 s (bands at 9 k-points) to 19 s (bands at 49 k-points) on 4 vCPUs (AMD EPYC), summing to 39 s.", "Our DFT code, HSE06 single point with band energies (8 atoms, 75 k-points, bands at 3 k-points): 84 s on 16 vCPUs (AMD EPYC).", "Our DFT code, r²SCAN single point with band energies (8 atoms, 5×5×5 k-mesh, bands at 4 k-points): 8 s on 4 vCPUs (AMD EPYC).", "Our DFT code, r²SCAN DFPT Γ-point phonons, permittivity and Born charges with their ground state (8 atoms, 75 k-points, further k-points of its own for the field's response): 38 s on 16 vCPUs (AMD EPYC).", "pydefect, finite-size charge corrections, 21 runs: 2 to 3 s each on 4 vCPUs (Intel Xeon), summing to 44 s.", "Its runs, timed or not, include those on the perfect crystal, and any on an element, but not those behind its hull of competing phases."]}}